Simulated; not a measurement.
{"formula": "LiNbO3", "space_group": "R3c", "property": "point defect", "of": {"defect": "interstitial H"}, "method": {"name": "HSE06 supercell at one k-point, with the atoms relaxed from where r²SCAN left them after a search in PBEsol, and corrected for its size, with r²SCAN's changes of energy in a larger supercell of 190 atoms", "program": "VASP 6.6.1, with our DFT code for the band gap and the permittivities, and pydefect 0.10.1 for the correction", "known_error": "This sort of defect wasn't checked systematically, but donors' levels deeper than 0.1 eV were 0.3 eV from measured ones on average, and anion vacancies' 0.5 eV; those tests had no larger supercell and no relaxation in the hybrid."}, "notes": ["Charges from +1 to −1 were calculated, in a supercell of 80 atoms whose images lie 10.3 Å apart. There, at one mean-value k-point, away from Γ, VASP relaxed 13 defect structures with PBEsol, and then, with r²SCAN, the best at each charge that the defect held. A relaxation stops, often at its first step in the second functional, once it is predicted to gain under 4 meV more in the first or 8 meV in the second, and that gain is counted. One that runs out of steps may have up to 50 meV left. The size correction (after Kumagai and Oba) uses a static permittivity of 24 to 39 by axis.", "Only its likeliest places were calculated, so a lower one may have been missed. Only the nearest neighbours are listed, so longer bonds may be left out.", "The remaining notes are on the crystal's structure and ground state.", "In a wide-gap oxide of Ti, V, Nb, Ta, Mo or W, the gap in r²SCAN is typically 0 to 15% below the measured edge of absorption, by our tests."], "caution": "Some of these results are doubtful; see the notes after them.", "values": {"host_band_gap_eV": 5.12, "stable_charges": [1, 0, -1], "transition_levels": [{"charges": "+1/0", "above_valence_band_eV": 4.34, "below_conduction_band_eV": 0.78}, {"charges": "0/-1", "above_valence_band_eV": 4.79, "below_conduction_band_eV": 0.33}], "capture_of_a_carrier": {"charge_before": 0, "captures": "hole", "zero_phonon_line_eV": 4.34, "relaxation_energy_eV": 0.82, "mean_phonon_energy_meV": 93, "huang_rhys_factor": 8.7, "classical_barrier_to_nonradiative_capture_eV": 3.8, "emission_peak_if_radiative_eV": 3.52, "emission_width_at_300_K_eV": 0.67}}, "structure": {"cell": {"a": 5.137, "c": 13.885}, "sites": [["Li", "6a", 0, 0, 0], ["Nb", "6a", 0, 0, 0.2178], ["O", "18b", 0.0448, 0.3436, 0.2808]], "relaxed_in": "r²SCAN", "starting_structure": "a measured one from the Crystallography Open Database"}, "ground_state": {"method": "r²SCAN", "program": "our DFT code", "energy_above_hull_meV_per_atom": 0, "magnetic_order": "none"}, "notes_on_the_results": {"notes": ["VASP then relaxed the perfect cell and four of the defect's structures in HSE06, on the same lattice. The perfect cell's atoms moved by up to 0.03 Å, which gained 0.18 eV, and the defect's structures were given the same moves beforehand. The valence-band top is the perfect cell's highest level, moved by r²SCAN's step from its k-point to the true top. The gap of 5.12 eV is HSE06's by our DFT code on r²SCAN's structure, plus the 0.09 eV by which relaxing widened it at the cell's k-point.", "With r²SCAN, VASP also relaxed the states that are stable or nearly so in a larger supercell, of 190 atoms whose images lie 13.7 Å apart, and corrected them likewise. That changed their energies by −0.01 eV at +1, 0.00 eV at 0 and −0.01 eV at −1. HSE06 wasn't run in that cell, and its energies at those charges are given the same changes.", "As the Fermi level rises through the gap, the defect's charge goes from +1 to 0, then −1. (+1/0) lies 4.34 eV above the valence-band top and 0.78 eV below the conduction-band bottom. (0/−1) lies 4.79 eV above the valence-band top and 0.33 eV below the conduction-band bottom.", "Counting from the valence-band top, the study from r²SCAN's energies, in HSE06's gap of 5.03 eV on r²SCAN's structure, has (+1/0) at 4.32 eV; (0/−1) unsettled at 4.61 eV. That study's energy at a charge of 0 isn't plain r²SCAN's, whose self-interaction tends to spread a carrier. The trapped electron's energy is taken from its orbital, as calculated in the same structure without that carrier.", "At a charge of +1, it has 1 O at 0.99 Å. At a charge of 0, with one unpaired electron and 69% of the atoms' spin on one Nb, it has 1 O at 0.98 Å. At a charge of −1, it has 1 Nb at 1.68 Å and 1 Li at 2.00 Å.", "The defect's own relaxation in HSE06 gained 0.02 eV at +1, 0.04 eV at 0 and 0.01 eV at −1. With self-interaction taken out, the study in r²SCAN traps an electron 0.72 eV from the conduction-band bottom, at a charge of 0. Methods can differ by half an eV or more on such a carrier, even on one structure.", "From H₂ gas at 1000 K and 1 bar, whatever else that would form, H⁺ costs −2.75 eV with the Fermi level at the valence-band top.", "At a charge of 0 the defect can capture a hole from the valence-band top, which frees 4.34 eV. The atoms then move, by 1.6 amu^½ Å in mass-weighted distance, and give 0.82 eV to phonons, so the emission peaks at 3.52 eV. Of that relaxation, 0.29 eV is the correction for the cell's size, mostly for the ions' polarisation beyond it. The motion and its forces are only those within the cell. By the forces that set off that motion, the phonons' mean energy is 93 meV, and so the Huang–Rhys factor is 8.7. That makes the band 0.65 eV wide at half its height in the cold, and 0.67 eV at 300 K. The two states' parabolas cross 3.8 eV up, which is the classical barrier to capture without light. Any error in HSE06's gap passes into these energies. Stiff modes rule the phonons' mean energy, so the Huang–Rhys factor is a lower bound. In our one test, HSE06 put the emission of C in GaN 0.6 eV too low.", "In the study in r²SCAN, the last electron at a charge of −1 is bound hardly more deeply, if at all, than one that traps itself in the perfect crystal, which gains 0.37 eV with its self-interaction avoided. So it may belong or pass to the host, and that charge may not be stable. In such a compound of Nb, HSE06's gap may be too wide as well as too narrow, and the levels' depths err with it."]}, "run_times": {"this_property": ["Our DFT code, r²SCAN single point (10 atoms, 108 k-points): 6 s on 4 vCPUs (AMD EPYC).", "Our DFT code, HSE06 single point with band energies (10 atoms, 4×4×4 k-mesh, bands at 5 k-points): 23 s on 16 vCPUs (AMD EPYC).", "Our DFT code, r²SCAN single point with band energies (10 atoms, 6×6×6 k-mesh, bands at 4 k-points): 8 s on 4 vCPUs (AMD EPYC).", "Our DFT code, r²SCAN DFPT Γ-point phonons, permittivity and Born charges with their ground state (10 atoms, 108 k-points, 108-point k-mesh for the density and further k-points of its own for the field's response): 26 s on 4 vCPUs (AMD EPYC 9R45).", "pydefect, finite-size charge corrections, 29 runs: 2 to 4 s each on 4 vCPUs, summing to 73 s.", "Its runs, timed or not, include those on the perfect crystal, and the semilocal search for the defect's structures."]}}